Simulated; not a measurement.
{"formula": "PdGeS3", "space_group": "C2/m", "property": "Raman spectrum", "method": {"name": "harmonic modes at Γ, from force constants by displacements in r²SCAN+rVV10, and Born charges and Raman tensors by perturbation theory in r²SCAN, with Placzek's formula for a powder's areas at 532 nm and 300 K, off resonance", "program": "The DFT code, with our own scripts for the modes, their symmetries and their areas", "known_error": "In our tests on 40 insulators, half of 110 measured Raman lines were met within 1.4%, and nine in ten within 7%; the line of largest area was the one that is measured strongest in 8 of 10 crystals (whose spectra we took from memory), and no efficiency was set against a measured one."}, "notes": ["Strongest means of largest area. Widths aren't calculated, and a narrow line may stand taller.", "Only a few kinds of bond are examined in naming a mode's motion, so it may also stretch others.", "The remaining notes are on the crystal's structure and ground state.", "The gap in r²SCAN+rVV10 is typically 20 to 30% too narrow, by our tests."], "caution": "Some of these results are doubtful; see the notes after them.", "structure": {"cell": {"a": 14.185, "b": 3.462, "c": 9.102, "beta": 106.76}, "sites": [["Pd", "4i", 0.1137, 0, 0.4724], ["Ge", "4i", 0.4145, 0, 0.1917], ["S", "4i", 0.1289, 0, 0.9679], ["S", "4i", 0.3227, 0, 0.3543], ["S", "4i", 0.4221, 0, 0.7073]], "relaxed_in": "r²SCAN+rVV10", "starting_structure": "a calculated one from the Materials Project"}, "values": {"lines_allowed_by_symmetry": 15, "strongest_line_cm-1": 134, "strongest_line_percent_of_area": 18, "strongest_line_efficiency_1e-9_per_cm_per_sr": 3200, "total_efficiency_1e-9_per_cm_per_sr": 18000, "lines": [{"frequency_cm-1": 51, "symmetry": "Ag", "area_percent_of_strongest": 66, "kinetic_energy_and_motion": "Ge 49%, S 41%"}, {"frequency_cm-1": 54, "symmetry": "Ag", "area_percent_of_strongest": 30, "kinetic_energy_and_motion": "S 48%, Pd 46%"}, {"frequency_cm-1": 59, "symmetry": "Bg", "area_percent_of_strongest": 6, "kinetic_energy_and_motion": "Pd 67%, S 32%"}, {"frequency_cm-1": 71, "symmetry": "Ag", "area_percent_of_strongest": 89, "kinetic_energy_and_motion": "Pd 67%, Ge 17%, S 16%"}, {"frequency_cm-1": 88, "symmetry": "Bg", "area_percent_of_strongest": 27, "kinetic_energy_and_motion": "Ge 72%, S 27%"}, {"frequency_cm-1": 134, "symmetry": "Ag", "area_percent_of_strongest": 100, "kinetic_energy_and_motion": "Ge 41%, S 31%, Pd 28%"}, {"frequency_cm-1": 155, "symmetry": "Ag", "area_percent_of_strongest": 23, "kinetic_energy_and_motion": "S 83%"}, {"frequency_cm-1": 289, "symmetry": "Ag", "area_percent_of_strongest": 6, "kinetic_energy_and_motion": "S 56%, Pd 31%; stretches Pd–S"}, {"frequency_cm-1": 291, "symmetry": "Bg", "area_percent_of_strongest": 8, "kinetic_energy_and_motion": "S 98%; stretches Pd–S"}, {"frequency_cm-1": 309, "symmetry": "Ag", "area_percent_of_strongest": 94, "kinetic_energy_and_motion": "S 94%"}, {"frequency_cm-1": 337, "symmetry": "Bg", "area_percent_of_strongest": 3, "kinetic_energy_and_motion": "S 68%, Pd 31%; stretches Pd–S"}, {"frequency_cm-1": 366, "symmetry": "Bg", "area_percent_of_strongest": 9, "kinetic_energy_and_motion": "S 74%, Ge 26%; stretches Ge–S"}, {"frequency_cm-1": 373, "symmetry": "Ag", "area_percent_of_strongest": 44, "kinetic_energy_and_motion": "S 96%; stretches Ge–S"}, {"frequency_cm-1": 379, "symmetry": "Ag", "area_percent_of_strongest": 3, "kinetic_energy_and_motion": "S 71%, Ge 27%; stretches Ge–S"}, {"frequency_cm-1": 429, "symmetry": "Ag", "area_percent_of_strongest": 53, "kinetic_energy_and_motion": "S 64%, Ge 36%; stretches Ge–S"}], "optical_modes_by_where_symmetry_allows_them": {"Raman": "10Ag + 5Bg", "infrared": "4Au + 8Bu"}, "mean_electronic_permittivity": 7.17}, "ground_state": {"method": "r²SCAN+rVV10", "program": "dft", "energy_above_hull_meV_per_atom": 0, "magnetic_order": "none"}, "notes_on_the_results": {"notes": ["The line at 309 cm⁻¹ is 94% as strong as the strongest, so a small error could make them change places.", "In the vibration at 134 cm⁻¹, with the largest move of an atom taken as 0.1 Å, the first-order changes of length include 0.00 to +0.02 Å for Ge–S (2.23 to 2.24 Å long) and +0.01 to +0.02 Å for Pd–S (2.33 to 2.34 Å long).", "For the three strongest lines, the sites with at least 15% of the kinetic energy are: Ge (41%), S1 (28%) and Pd (28%) in the Ag line at 134 cm⁻¹; S3 (52%) and S2 (42%) in the Ag line at 309 cm⁻¹; Pd (67%) and Ge (17%) in the Ag line at 71 cm⁻¹. An element's sites are numbered in the structure's order.", "With a least direct gap of only 1.67 eV in r²SCAN+rVV10, the Raman strengths are rough, and in our test a gap of 1.2 eV gave ZnO the wrong strongest line. They grow fast as a gap narrows, so any error in the gap shows in them, and a laser of 2.33 eV that is near the real gap, or above it, gives other strengths, by resonance.", "A separate calculation of its harmonic spectrum, by frozen waves, found no imaginary mode at its own wavevectors."]}, "run_times": {"this_property": ["r²SCAN+rVV10 finite-difference Γ-point phonons with their ground state (10 atoms, 81 k-points): 60 s on 16 vCPUs (AMD EPYC).", "r²SCAN DFPT permittivity and Born charges with their ground state (10 atoms, 81 k-points, 192-point k-mesh for the density and further k-points of its own for the field's response): 35 s on 16 vCPUs (AMD EPYC).", "r²SCAN DFPT Raman tensors and χ⁽²⁾ with their ground state (10 atoms, 147 k-points, 845-point k-mesh for the density and further k-points of its own for the field's response): 2.8 min on 16 vCPUs (AMD EPYC).", "Together these used 70 vCPU-minutes."]}}